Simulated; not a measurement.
{"formula": "ZrFe3Zn9", "space_group": "C2/m", "property": "relaxed structure and formation energy", "method": {"name": "r²SCAN", "program": "dft", "known_error": "On magnetic metals in our tests, it missed measured formation enthalpies by 0.08 eV per atom and volumes by 2% on average. Its competing phases and elements may have used any of our builds. Put on one zero, their energies agreed within 0.13 meV per atom in nine of ten, but about one magnetic run in fifty ended in another state."}, "notes": ["A learned potential took the relaxation's first steps, and DFT finished it. No distortion of lower symmetry was looked for, except any that an order of spins or orbitals brings, so the crystal may be unstable against one.", "The hull is built from a list of measured and predicted phases of these elements, in the same method. Most of those were relaxed by a learned potential and then loosely by DFT, which in a few left the potential's cell as it was.", "In our tests the cohesive energies of 22 transition metals missed by 0.4 eV per atom on average, and a compound carries its elements' errors in proportion.", "The states at the Fermi level are averaged over about 0.1 eV.", "A label such as Fe1 counts that element's sites, in the structure's order.", "The formation energy is relative to ω-Zr (lower in r²SCAN than its usual form), ferromagnetic bcc Fe and hcp Zn.", "Our list of phases has no other structure of this formula, so none was compared.", "r²SCAN puts the magnetic metals Cr, Fe and Co too low in energy beside many of their compounds, so one that has been made can seem unstable, most of all where that element is among its competing phases. In our tests, the formation energies of CoSb, Co₂P, Zr₂Co, HfCo₂, FeGe, FeSi and Cr₃Si lay about 0.1 to 0.2 eV per atom above measured ones, but those of Pt's alloys with Cr or Fe (CrPt₃, FePt, FePt₃ and Fe₃Pt) lay about as far below.", "r²SCAN can give a metal moments that are too large, or that the real one lacks, and can choose the wrong order."], "structure": {"cell": {"a": 5.024, "b": 12.151, "c": 6.521, "beta": 111.74}, "sites": [["Zr", "2a", 0, 0, 0], ["Fe", "2c", 0, 0, 0.5], ["Fe", "4e", 0.25, 0.25, 0], ["Zn", "2d", 0, 0.5, 0.5], ["Zn", "8j", 0.1095, 0.3905, 0.217], ["Zn", "8j", 0.1577, 0.1722, 0.3398]], "relaxed_in": "r²SCAN", "before_relaxation": {"source": "a calculated one from the Alexandria database", "space_group": "C2/m", "cell": {"a": 5.049, "b": 12.09, "c": 6.609, "beta": 111.23}, "sites": [["Zr", "2a", 0, 0, 0], ["Fe", "2c", 0, 0, 0.5], ["Fe", "4e", 0.25, 0.25, 0], ["Zn", "2d", 0, 0.5, 0.5], ["Zn", "8j", 0.1101, 0.3911, 0.2152], ["Zn", "8j", 0.1506, 0.1723, 0.3353]]}}, "values": {"formation_energy_eV_per_atom": -0.068, "energy_above_hull_meV_per_atom": 76, "cohesive_energy_eV_per_atom": 2.6, "band_gap_eV": 0.0, "states_at_fermi_level_per_eV_per_atom": 0.39, "unenhanced_sommerfeld_coefficient_mJ_per_K2_per_mol_of_atoms": 0.92, "density_g_per_cm3": 7.61, "volume_Å3_per_atom": 14.22, "magnetic_order": "ferrimagnetic", "kind_of_order_is_decided_in_this_method": true, "net_moment_μB_per_formula_unit": 2.48, "dimensions_of_bonding": 3, "is_polar": false, "nearest_neighbours_Å": {"Fe–Zn": 2.48, "Zn–Zn": 2.5, "Zr–Zn": 2.93}, "neighbours": {"Zr": "14 Zn at 2.93 to 3.30 Å and 6 Fe (2 at 3.26 and 4 at 3.29 Å)", "Fe1": "10 Zn (2 at 2.51, 4 at 2.52 and 4 at 2.59 Å) and 2 Zr at 3.26 Å [icosahedron]", "Fe2": "8 Zn at 2.48 to 2.60 Å, 2 Fe at 2.51 Å and 2 Zr at 3.29 Å [icosahedron]", "Zn1": "8 Zn (4 at 2.50 and 4 at 2.66 Å), 2 Fe at 2.51 Å and 2 Zr at 3.30 Å [icosahedron]", "Zn2": "3 Fe (1 at 2.48, 1 at 2.51 and 1 at 2.52 Å), 7 Zn at 2.50 to 2.79 Å and 2 Zr at 3.11 and 3.15 Å [distorted icosahedron]", "Zn3": "3 Fe (1 at 2.58, 1 at 2.59 and 1 at 2.60 Å), 9 Zn at 2.66 to 3.14 Å and 1 Zr at 2.93 Å"}, "lowest_mixture_of_other_formulas": [{"formula": "Zr5Zn39", "space_group": "C2/m", "share_of_atoms": 0.61, "formation_energy_eV_per_atom": -0.203, "structure_is_from": "the Materials Project"}, {"formula": "Fe", "share_of_atoms": 0.216}, {"formula": "ZrFe2Zn20", "space_group": "Fd-3m", "share_of_atoms": 0.174, "formation_energy_eV_per_atom": -0.115, "structure_is_from": "the Materials Project"}], "energy_above_that_mixture_meV_per_atom": 76}, "run_times": {"relaxation_and_ground_state": ["The learned potential PET-OMat, first guess at the structure, which DFT may not use (13 atoms): 12 s on 4 vCPUs (AMD EPYC).", "r²SCAN single point, 2 runs (13 atoms): 26 s (240 k-points, light settings) and 34 s (48 k-points, spin-polarised) on 4 vCPUs (Intel Xeon).", "r²SCAN single point, 15 runs (spin-polarised): from 12 s (13 atoms, 288 k-points, light settings) to 2.2 min (26 atoms, 120 k-points, light settings) on 16 vCPUs, summing to 17 min.", "r²SCAN relaxation, 3 runs (spin-polarised): from 22 s (13 atoms, 240 k-points, 5 steps) to 3.2 min (26 atoms, 108 k-points, 8 steps) on 16 vCPUs, summing to 3.9 min.", "r²SCAN single point with band energies (13 atoms, 480 k-points, bands at 338 k-points, spin-polarised): 30 s on 16 vCPUs (AMD EPYC).", "Together these used 5.7 vCPU-hours."]}}